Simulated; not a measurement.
{"formula": "LiFe(CO3)(SO4)", "space_group": "P2_1", "property": "magnetic ground state among collinear orders", "method": {"name": "r²SCAN+U (U = 2.5 eV on Fe)", "program": "dft", "known_error": "On oxides and halides with a U in our tests, it told rightly whether a magnet has a net moment or is an antiferromagnet in 158 of 184, missed measured ordered moments by 0.3 μB on average, and gave an order to 10 of 11 that really have none. Its competing phases and elements may have used any of our builds. Put on one zero, their energies agreed within 0.13 meV per atom in nine of ten, but about one magnetic run in fifty ended in another state."}, "notes": ["The moments are spins alone, and a site's is that within a sphere whose radius is about 0.4 of its atom's shortest bond.", "A label such as O1 counts that element's sites, in the structure's order.", "In our tests on oxides, the gap in r²SCAN with a U missed measured ones by 0.5 eV on average, and was about as often too wide as too narrow."], "caution": "Some of these results are doubtful; see the notes after them.", "structure": {"cell": {"a": 5.287, "b": 6.369, "c": 9.453, "beta": 92.51}, "sites": [["Li", "2a", 0.2429, 0, 0.1135], ["Fe", "2a", 0.2824, 0.6245, 0.6503], ["C", "2a", 0.2319, 0.6762, 0.9025], ["S", "2a", 0.2278, 0.1258, 0.561], ["O", "2a", 0.0468, 0.6282, 0.4783], ["O", "2a", 0.0441, 0.6354, 0.81], ["O", "2a", 0.2011, 0.7403, 0.0232], ["O", "2a", 0.2909, 0.9413, 0.6482], ["O", "2a", 0.2932, 0.3108, 0.6487], ["O", "2a", 0.3687, 0.1252, 0.4298], ["O", "2a", 0.4515, 0.6457, 0.8467]], "relaxed_in": "r²SCAN+U (U = 2.5 eV on Fe)", "starting_structure": "a calculated one from the Alexandria database"}, "values": {"magnetic_order": "antiferromagnetic", "kind_of_order_is_decided_in_this_method": true, "net_moment_μB_per_formula_unit": 0.0, "site_moments_μB": {"Fe": [4.02, -4.02], "O1": [0.05, -0.05], "O2": [0.1, -0.1], "O4": [0.04, -0.04], "O5": [0.05, -0.05], "O6": [0.05, -0.05], "O7": [0.1, -0.1]}, "list_of_orders": [{"order": "the ground state's order (spins opposed in half of the Fe–Fe pairs at 4.91 Å, half at 5.14 Å, all at 5.29 Å and half at 7.60 Å)", "energy_meV_per_magnetic_atom": -12.7}, {"order": "spins opposed in half of the Fe–Fe pairs at 4.91 Å, half at 5.14 Å, none at 5.29 Å and half at 7.60 Å", "energy_meV_per_magnetic_atom": -12.0}, {"order": "spins opposed in none of the Fe–Fe pairs at 4.91 Å, all at 5.14 Å, all at 5.29 Å and none at 7.60 Å", "energy_meV_per_magnetic_atom": -4.6}, {"order": "spins opposed in none of the Fe–Fe pairs at 4.91 Å, all at 5.14 Å, all at 5.29 Å and all at 7.60 Å", "energy_meV_per_magnetic_atom": -4.6}, {"order": "spins opposed in all of the Fe–Fe pairs at 4.91 Å, all at 5.14 Å, none at 5.29 Å and all at 7.60 Å", "energy_meV_per_magnetic_atom": -4.6}, {"order": "parallel spins", "energy_meV_per_magnetic_atom": 0}]}, "ground_state": {"method": "r²SCAN+U", "program": "dft", "energy_above_hull_meV_per_atom": 64}, "notes_on_the_results": {"notes": ["By their coarse meshes of k-points, the list's energies can be several meV off.", "Spins are opposed in half of the Fe–Fe pairs at 4.91 Å and in half at 5.14 Å. The spins form alternating (110) layers, 4.1 Å apart.", "This is the lowest state found from 11 collinear starts. The list's distances and energies, per Fe, are from rougher runs with fewer k-points, on the structure relaxed from parallel spins. With the full k-points, and relaxed only where that promised a gain, this state lies 12.7 meV per Fe below parallel spins. Relaxing this order promised next to no gain, so its structure is the one to which the parallel start relaxed. The list leaves out further states, from −4.5 up."]}}